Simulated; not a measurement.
{"formula": "Ga3AlAs4", "space_group": "P-43m", "property": "a dopant's or impurity's charge states, levels and formation energy", "of": {"defect": "Ca on Ga's site"}, "series": ["Guests on Ga's site in Ga3AlAs4 (P-43m)", "Ca on Ga's site in different crystals"], "results": {"r²SCAN": {"method": {"name": "r²SCAN supercell at one k-point, searched from several starting structures in PBEsol, corrected for its size, and set against HSE06's band edges, with the energies of the states that are stable or nearly so from a larger supercell of 96 atoms at four k-points", "program": "VASP 6.6.1 for the supercells and the alignment of the band edges, and our DFT code for the host's permittivities, gap in HSE06 and competing phases, with our own scripts for the search, the relaxations and the size correction", "known_error": "As it's run here, 23 levels of single acceptors were 0.20 eV from measured ones on average, or 48% of their mean depth, and mostly too deep. It gave no value for 1 more, which may be the harder ones. The tests of the method as it's run here weren't blind: the calculation, and our rules for which values count, were refined after results on those cases had been seen, though nothing was fitted to them. With earlier builds and no larger supercell, a blind test missed our pass mark on 15 acceptors, whose depths were 0.20 eV from measured ones on average (75% of the mean depth), and mostly too large. Formation energies were checked only for 8 interstitial 3d metals in Si, and were 0.43 eV (16%) from measured ones on average, and mostly too low.", "formation_energies": "They are VASP's, all lowered by 0.03 eV, which is our DFT code's difference from it on single points at a charge of −1, each with its own elements. That is because VASP's PAW files here are lighter."}, "values": {"host_band_gap_in_HSE06_eV": 1.67, "stable_charges": [0, -1], "transition_levels": [{"charges": "0/-1", "above_valence_band_eV": 0.22, "below_conduction_band_eV": 1.45}], "formation_energy_with_fermi_level_at_valence_band_top_eV": {"+1": 2.86, "0": 2.46, "-1": 2.69}, "formation_energy_with_fermi_level_in_mid_gap_eV": 1.85, "growth_for_these_energies": {"favours_the_defect": "most", "chemical_potentials_from_elements_at_0_K_eV": {"Ca": -2.56, "Ga": -0.87}, "in_equilibrium_with": ["solid GaAs from the Materials Project", "solid AlAs from the Materials Project", "solid CaAs₃ from the Materials Project", "solid Ca₃Al₂As₄ from the Materials Project"]}, "unpaired_electrons": {"0": 1, "-1": 0}}, "bader_charges": {"method": "Bader's partition of r²SCAN's density in our DFT code, on VASP's structures and spins, in units of e. They are usually much smaller than formal charges.", "by_the_cell's_charge": {"0": {"guest": 1.41, "atom_that_it_replaces": 0.77, "nearest_neighbours": [{"element": "As", "count": 4, "mean_charge": -1.29, "in_the_perfect_crystal": -1.1}]}, "−1": {"guest": 1.4, "atom_that_it_replaces": 0.77, "nearest_neighbours": [{"element": "As", "count": 4, "mean_charge": -1.39, "in_the_perfect_crystal": -1.1}]}}}, "second_code": {"method": "Our DFT code repeated the stable states in r²SCAN as single points on VASP's structures and spins, with its own PAW files and its own energies of the elements. It then searched each for a lower electronic state, with the spin free and the atoms held. The structures, the band edges, any change in a larger supercell and any hydrogen-like estimate are taken from the first calculation, so those aren't checked.", "levels_above_valence_band": {"(0/−1)": {"VASP_eV": 0.22, "dft_eV": 0.21, "difference_as_percent_of_the_gap": -0.7}}, "formation_energy_from_the_elements_in_mid_gap": {"VASP_eV": 0.19, "dft_eV": 0.16, "difference_as_percent": -16.0}, "search_by_charge": {"0": "It found no state more than 0.05 eV lower.", "−1": "It found no state more than 0.05 eV lower."}}}, "HSE06": {"method": {"name": "HSE06 supercell at one k-point, with the atoms relaxed from where r²SCAN left them after a search in PBEsol, and corrected for its size, with r²SCAN's changes of energy in a larger supercell of 96 atoms at four k-points", "program": "Our DFT code, after the semilocal runs in VASP 6.6.1, with our own scripts for the search, the relaxations and the size correction", "known_error": "As it's run here, 22 levels of single acceptors were 0.12 eV from measured ones on average, or 29% of their mean depth. It gave no value for 2 more, which may be the harder ones. The tests of the method as it's run here weren't blind: the calculation, and our rules for which values count, were refined after results on those cases had been seen, though nothing was fitted to them."}, "values": {"host_band_gap_eV": 1.67, "stable_charges": [0, -1], "transition_levels": [{"charges": "0/-1", "above_valence_band_eV": 0.18, "below_conduction_band_eV": 1.5}], "capture_of_a_carrier": {"doubt": "In r²SCAN a larger supercell with four k-points makes the relaxation energy 39% lower. If the defect's level is nearly degenerate, those four can hide a real Jahn–Teller distortion, and that cell's value may itself be too low. Neither cell's value is known to be right. This capture's own is the first cell's, so it and the distance, Huang–Rhys factor, barrier and emission that go with it can't be trusted. The zero-phonon line doesn't depend on it.", "charge_before": 0, "captures": "electron", "zero_phonon_line_eV": 1.5, "relaxation_energy_eV": 0.21, "mean_phonon_energy_meV": 21, "huang_rhys_factor": null, "classical_barrier_to_nonradiative_capture_eV": null, "emission_peak_if_radiative_eV": null, "emission_width_at_300_K_eV": null}}}, "DD-RSH-CAM": {"method": {"name": "DD-RSH-CAM supercell at one k-point, with the atoms relaxed from where r²SCAN left them after a search in PBEsol, and corrected for its size, with r²SCAN's changes of energy in a larger supercell of 96 atoms at four k-points", "program": "Our DFT code, after the semilocal runs in VASP 6.6.1, with our own scripts for the search, the relaxations and the size correction", "known_error": "As it's run here, 20 levels of single acceptors were 0.53 eV from measured ones on average, or 122% of their mean depth, and mostly too deep. We count that as a miss. It gave no value for 4 more, which may be the harder ones. The tests of the method as it's run here weren't blind: the calculation, and our rules for which values count, were refined after results on those cases had been seen, though nothing was fitted to them."}, "values": {"host_band_gap_eV": 1.89, "stable_charges": [0, -1], "transition_levels": [{"charges": "0/-1", "above_valence_band_eV": 0.26, "below_conduction_band_eV": 1.63}], "capture_of_a_carrier": {"doubt": "In r²SCAN a larger supercell with four k-points makes the relaxation energy 39% lower. If the defect's level is nearly degenerate, those four can hide a real Jahn–Teller distortion, and that cell's value may itself be too low. Neither cell's value is known to be right. This capture's own is the first cell's, so it and the distance, Huang–Rhys factor, barrier and emission that go with it can't be trusted. The zero-phonon line doesn't depend on it.", "charge_before": 0, "captures": "electron", "zero_phonon_line_eV": 1.63, "relaxation_energy_eV": 0.19, "mean_phonon_energy_meV": 21, "huang_rhys_factor": null, "classical_barrier_to_nonradiative_capture_eV": null, "emission_peak_if_radiative_eV": null, "emission_width_at_300_K_eV": null}}}}, "formation_energy_from_the_elements_in_mid_gap": {"about": "The guest comes from its element at 0 K, and any atom that it replaces returns to its own, so no compound limits their chemical potentials. The Fermi level is in the middle of HSE06's gap, and each method has its own lowest charge there. The elements have r²SCAN's structures and magnetic orders in each method, but for weak moments and moves worth under 0.05 eV, and any change that r²SCAN found in a larger supercell is added in each. Unless it's noted otherwise, the r²SCAN and rev-vdW-DF2 values are VASP's, shifted by our DFT code's difference from it on single points in r²SCAN. The HSE06 value comes from the same code and supercells as its levels, with no dispersion forces. The rev-vdW-DF2 value comes from single points in VASP on r²SCAN's structures and spins, at each charge within 0.5 eV of the lowest in r²SCAN. HSE06's and rev-vdW-DF2's formation energies haven't been checked against measurements.", "r²SCAN": {"program": "VASP, shifted towards our DFT code", "charge": -1, "energy_eV": 0.16}, "HSE06": {"program": "our DFT code", "charge": -1, "energy_eV": 0.42, "by_charge_with_fermi_level_at_valence_band_top_eV": {"0": 1.08, "−1": 1.26}}, "rev-vdW-DF2": {"program": "VASP, shifted towards our DFT code", "charge": -1, "energy_eV": 0.3}, "agreement": {"on_the_sign": "they agree", "spread_eV": 0.26, "spread_as_percent_of_the_mean_size": 89}}, "explaining_quantities": {"about": "These are for the first supercell, and the charges that came out stable, except those whose energy is only an estimate. Each functional relaxes from the last one's structure, and stops once it's predicted to gain under 8 meV more (16 in r²SCAN, after its first step), so distances may be a few hundredths of an Å off its own minimum, or still the last one's. One k-point can split bonds that should be equal, by as much as 6% for a soft centre in a narrow gap, and so a splitting of that size doesn't show a real distortion. A guest's move off its site may be false too. Orbitals are Kohn–Sham ones at the supercell's one k-point, which misses the band edges, and count from that functional's own valence-band top with no correction for the cell's charge, so they aren't transition levels. The nearest atoms needn't all be bonded.", "host_band_edges_on_r²SCAN's_structure_with_the_mean_potentials_aligned": {"r²SCAN": {"valence_band_top_eV": 0.0, "conduction_band_bottom_eV": 1.28}, "HSE06": {"valence_band_top_eV": -0.18, "conduction_band_bottom_eV": 1.49}}, "host_static_permittivity_in_r²SCAN_principal_values": [12.6, 12.6, 12.6], "r²SCAN": {"moments_and_shares": "within VASP's atomic spheres", "nearest_atoms_of_the_replaced_atom_Å": {"As": [2.46, 2.46, 2.46, 2.46]}, "by_charge": {"0": {"nearest_atoms_Å": {"As": [2.76, 2.78, 2.78, 2.79]}, "guest_off_its_site_Å": 0.43, "largest_move_of_a_host_atom_Å": 0.76, "the_cell's_moment_μB": 1, "moment_on_the_guest_μB": 0.03, "highest_filled_orbital": {"eV": -0.37, "percent_on_the_guest": 6}, "lowest_empty_orbital": {"eV": 0.02, "percent_on_the_guest": 6}}, "-1": {"nearest_atoms_Å": {"As": [2.74, 2.74, 2.75, 2.75]}, "guest_off_its_site_Å": 0.05, "largest_move_of_a_host_atom_Å": 0.32, "the_cell's_moment_μB": 0, "highest_filled_orbital": {"eV": -0.23, "percent_on_the_guest": 7}, "lowest_empty_orbital": {"eV": 1.99, "percent_on_the_guest": 1}}}}, "HSE06": {"moments_and_shares": "Hirshfeld's and Voronoi's, in our DFT code", "nearest_atoms_of_the_replaced_atom_Å": {"As": [2.46, 2.46, 2.46, 2.46]}, "by_charge": {"0": {"nearest_atoms_Å": {"As": [2.76, 2.76, 2.77, 2.8]}, "guest_off_its_site_Å": 0.39, "largest_move_of_a_host_atom_Å": 0.72, "the_cell's_moment_μB": 1, "moment_on_the_guest_μB": 0.08, "highest_filled_orbital": {"eV": -0.43, "percent_on_the_guest": 6}, "lowest_empty_orbital": {"eV": 0.32, "percent_on_the_guest": 8}}, "-1": {"nearest_atoms_Å": {"As": [2.72, 2.73, 2.73, 2.74]}, "guest_off_its_site_Å": 0.05, "largest_move_of_a_host_atom_Å": 0.3, "the_cell's_moment_μB": 0, "highest_filled_orbital": {"eV": -0.32, "percent_on_the_guest": 6}, "lowest_empty_orbital": {"eV": 2.33, "percent_on_the_guest": 2}}}}, "DD-RSH-CAM": {"moments_and_shares": "Hirshfeld's and Voronoi's, in our DFT code", "nearest_atoms_of_the_replaced_atom_Å": {"As": [2.46, 2.46, 2.46, 2.46]}, "by_charge": {"0": {"nearest_atoms_Å": {"As": [2.75, 2.75, 2.76, 2.78]}, "guest_off_its_site_Å": 0.41, "largest_move_of_a_host_atom_Å": 0.73, "the_cell's_moment_μB": 1, "moment_on_the_guest_μB": 0.08, "highest_filled_orbital": {"eV": -0.42, "percent_on_the_guest": 6}, "lowest_empty_orbital": {"eV": 0.41, "percent_on_the_guest": 8}}, "-1": {"nearest_atoms_Å": {"As": [2.72, 2.72, 2.72, 2.73]}, "guest_off_its_site_Å": 0.05, "largest_move_of_a_host_atom_Å": 0.29, "the_cell's_moment_μB": 0, "highest_filled_orbital": {"eV": -0.29, "percent_on_the_guest": 7}, "lowest_empty_orbital": {"eV": 2.37, "percent_on_the_guest": 2}}}}}, "structure": {"host": {"relaxed_in": "r²SCAN", "relaxed_by": "our DFT code", "cell": {"a": 5.671}, "sites": [["Ga", "3c", 0, 0.5, 0.5], ["Al", "1a", 0, 0, 0], ["As", "4e", 0.2498, 0.2498, 0.2498]], "starting_structure": "an ordered model of a disordered alloy, made by putting other elements into a structure from the Materials Project or the Crystallography Open Database and relaxing it with the learned potential PET-OMat"}, "defect_in_r²SCAN": {"supercell_vectors_Å": [[-5.671, -5.671, 5.671], [-5.671, 5.671, 5.671], [-5.671, 0.0, -11.342]], "the_16_nearest_atoms_from_the_guest_by_charge_Å": {"0": [["As", 1.18, -1.77, -1.76], ["As", -1.77, 1.26, -1.73], ["As", -1.78, -1.75, 1.25], ["As", 1.54, 1.64, 1.65], ["Ga", 2.62, -0.28, 2.72], ["Ga", 2.64, 2.72, -0.27], ["Al", -0.36, 2.72, 2.72], ["Ga", 2.55, -0.28, -3.08], ["Ga", 2.54, -3.1, -0.27], ["Al", -0.33, 2.63, -3.09], ["Al", -0.35, -3.1, 2.63], ["Ga", -3.14, -0.28, 2.59], ["Ga", -3.15, 2.61, -0.28], ["Ga", -3.13, -0.22, -3.07], ["Al", -0.29, -3.11, -3.1], ["As", 3.95, 1.15, -1.61]], "-1": [["As", 1.6, 1.56, 1.58], ["As", -1.57, 1.55, -1.62], ["As", -1.55, -1.66, 1.54], ["As", 1.55, -1.64, -1.57], ["Ga", -2.86, -0.1, 2.82], ["Ga", -2.87, 2.83, -0.05], ["Al", 0.04, 2.84, 2.86], ["Ga", 2.89, 2.84, 0.01], ["Ga", 2.88, -0.1, -2.86], ["Al", -0.02, 2.84, -2.9], ["Ga", 2.88, -0.03, 2.86], ["Ga", -2.86, -0.03, -2.91], ["Al", -0.02, -2.94, 2.86], ["Ga", -2.87, -2.96, 0.01], ["Ga", 2.89, -2.95, -0.05], ["Al", 0.04, -2.94, -2.9]]}}}, "notes": {"on all the methods": ["Charges from +3 to −1 were calculated, in a supercell of 48 atoms whose images lie 9.8 Å apart. There, at one mean-value k-point, away from Γ, VASP relaxed 39 defect structures with PBEsol, and then, with r²SCAN, the best at each charge that the defect held. A relaxation stops, often at its first step in the second functional, once it is predicted to gain under 4 meV more in the first or 8 meV in the second (16 after its first step), and that gain is counted. One that runs out of steps may have up to 50 meV left. The size correction (after Kumagai and Oba) uses a static permittivity of 12.6. Of the structures in PBEsol, 16 began from random distortions, at charges of 0 and −1. Where PBEsol left other forms near the best there, the lowest few were relaxed in r²SCAN too. Last, four in PBEsol began from the best structure of a nearby charge. That stage found no clearly lower state that is counted.", "Only the nearest neighbours are listed, so longer bonds may be left out.", "Every value leaves out spin–orbit coupling, which in r²SCAN narrows the host's gap by 0.10 eV (8%).", "The host was relaxed with its symmetry kept. On a coarser k-mesh that both codes took, VASP's gap with the supercell's PAW files differs from our DFT code's in HSE06 by −0.017 eV (−1.0%), and in DD-RSH-CAM by −0.084 eV (−4.5%). The conduction-band bottom is set by our DFT code's gap, so depths below it from VASP's cells would change by as much against VASP's own.", "DD-RSH-CAM's share of exact exchange comes from the electronic permittivity in r²SCAN, and wasn't made self-consistent. Fitted to the screening in the random-phase approximation on r²SCAN's bands, its inverse range is 1.20 Å⁻¹.", "The search can still miss a lower structure. In 91 settled defects of a random sample, twelve further random starting structures at each charge that they held lowered the least energy at some Fermi level by over 0.1 eV in 11, in r²SCAN's first supercell. The median of those falls was 0.4 eV (17% of the gap), and the largest 1.9 eV. Counting unstable charges too, 27 of 424 states fell by over 0.1 eV. This record's values include no such further random structures.", "To scale any error here, 0.1 eV is 6% of this crystal's gap in HSE06. The tests and other runs of ours that the methods' notes cite mostly used earlier builds of the programs."], "on r²SCAN": ["Aligned by the mean electrostatic potential, HSE06's valence-band top lies 0.18 eV below r²SCAN's, and its conduction-band bottom 0.21 eV above r²SCAN's, whose gap is 1.28 eV with the supercell's settings. Unless it is said below, a deep level stays put while those edges move, so its depth changes by that edge's shift.", "With r²SCAN, VASP also relaxed the states that are stable or nearly so in a larger supercell, of 96 atoms whose images lie 13.9 Å apart, and corrected them likewise. That changed their energies by −0.07 eV at 0, +0.01 eV at 0 with the hole trapped and +0.01 eV at −1. In that cell they and the perfect crystal were last relaxed with four k-points in place of one, which by itself changed their energies by up to 0.07 eV, except that a state with a trapped or a widely spread carrier kept one, and takes that change from a state without it. The results include those changes, while the structures and the relaxation that follows a capture are the first cell's. Any other charge takes the change of the nearest one that was repeated without a trapped carrier. Counting from the valence-band top, the first cell alone gave (0/−1) at 0.20 eV.", "Where one more hole or electron leaves the structure and the other spins much as they were, the number of such carriers that are taken to move with their band edge grows by at most one, and beyond the stable charges it doesn't fall. ", "No positive state was found to be stable in the gap (though the crossing (+1/0) lies only 0.40 eV inside the valence band).", "At a charge of −1, it has 4 As at 2.74 Å, where Ga had 4 As at 2.46 Å. At a charge of 0, with one unpaired electron and 44% of the atoms' spin on one As, it has 4 As at 2.76 to 2.79 Å, where Ga had 4 As at 2.46 Å, and lies 0.4 Å off the site, and one As atom has moved 0.8 Å away from the defect's site.", "These energies put the crystal 3 meV per atom above its competing phases of other formulas, which is within the functional's error, so it is taken as level with them, which narrows the chemical potentials' range or fixes them.", "The atoms then move, by 5.4 amu^½ Å in mass-weighted distance, and give 0.23 eV to phonons. By the forces that set off that motion, the phonons' mean energy is 19 meV. Any error in HSE06's gap passes into these energies. In our tests of an earlier version of this method in GaN, emission peaks were 0.15 to 0.9 eV too low, or 4 to 26% of its gap. In r²SCAN a larger supercell with four k-points makes the relaxation energy 39% lower. If the defect's level is nearly degenerate, those four can hide a real Jahn–Teller distortion, and that cell's value may itself be too low. Neither cell's value is known to be right. This capture's own is the first cell's, so it and the distance, Huang–Rhys factor, barrier and emission that go with it can't be trusted. The zero-phonon line doesn't depend on it.", "With the Fermi level at the valence-band top, the formation energy is 5.08 eV at a charge of +3. By these runs that charge is never stable, and in a larger cell the defect may not keep it.", "At a charge of +1, where it isn't stable, the last carriers may be the band's own, which only so small a cell holds near the defect.", "The chemical potentials rest on energies at 0 K in r²SCAN, by our DFT code, of the elements, the host and any competing phases, each relaxed within its symmetry and searched for lower magnetic states in small cells. Those phases were picked from lists of known and predicted crystals by earlier calculations and learned potentials' estimates, so one may have been missed. Unmeasured cells that seem to be only the host with a little of the guest weren't counted."], "on HSE06": ["Our DFT code then relaxed the perfect cell and five of the defect's structures in HSE06, on the same lattice. The perfect cell's atoms hardly moved. The valence-band top and the gap of 1.67 eV are HSE06's by our DFT code for the crystal's own cell, whose atoms were relaxed likewise, but on a k-mesh and with its symmetry kept. That hardly changed the gap.", "At each structure's end our DFT code searched for a lower electronic state, with the net spin free. The atoms were held in that search, so it can miss a state that is lower only once they have moved. At a charge of +3 the state that counts is that search's, with opposed moments and no net spin, and lies 0.18 eV below the state with no net spin from which the search began, which is part of its gain on relaxing.", "With r²SCAN, VASP also relaxed the states that are stable or nearly so in a larger supercell, of 96 atoms whose images lie 13.9 Å apart, and corrected them likewise. That changed their energies by −0.07 eV at 0 and +0.01 eV at −1. In that cell they and the perfect crystal were last relaxed with four k-points in place of one, which by itself changed their energies by up to 0.07 eV, except that a state with a trapped or a widely spread carrier kept one, and takes that change from a state without it. HSE06 wasn't run in that cell, and its energies at those charges are given the same changes. Any other charge takes the change of the nearest one that was repeated without a trapped carrier. Where its own hole is spread and not trapped, that state takes the change of the one without it.", "As the Fermi level rises through the gap, the defect's charge goes from 0 to −1. (0/−1) lies 0.18 eV above the valence-band top and 1.50 eV below the conduction-band bottom. No positive state was found to be stable in the gap (though the crossing (+1/0) lies only 0.25 eV inside the valence band).", "Counting from the valence-band top, the study from r²SCAN's energies, in the same gap, has (0/−1) at 0.22 eV.", "At a charge of −1, it has 4 As at 2.73 Å, where Ga had 4 As at 2.46 Å. At a charge of 0, with one unpaired electron and 45% of the atoms' spin on one As, it has 4 As at 2.76 to 2.80 Å, where Ga had 4 As at 2.46 Å, and lies 0.4 Å off the site, and one As atom has moved 0.7 Å away from the defect's site.", "The defect's own relaxation in HSE06 gained 0.22 eV at +3, 0.06 eV at +1, 0.00 eV at 0 and 0.00 eV at −1.", "At a charge of 0 the defect can capture an electron from the conduction-band bottom, which frees 1.50 eV. The atoms then move, by 5.0 amu^½ Å in mass-weighted distance, and give 0.21 eV to phonons. By the forces that set off that motion, the phonons' mean energy is 21 meV. Any error in HSE06's gap passes into these energies. This hybrid's light, as it's calculated here, wasn't checked against measurement. In r²SCAN a larger supercell with four k-points makes the relaxation energy 39% lower. If the defect's level is nearly degenerate, those four can hide a real Jahn–Teller distortion, and that cell's value may itself be too low. Neither cell's value is known to be right. This capture's own is the first cell's, so it and the distance, Huang–Rhys factor, barrier and emission that go with it can't be trusted. The zero-phonon line doesn't depend on it.", "The search can miss holes that are trapped on separate anions, and the hybrid was given a further start for them only where its notes say so, on one choice of atoms. So a state with several holes may lie lower than any here, by some tenths of an eV or more, which would move or add levels on the valence band's side."], "on DD-RSH-CAM": ["Our DFT code then relaxed the perfect cell and five of the defect's structures in DD-RSH-CAM, on the same lattice. The perfect cell's atoms moved by up to 0.01 Å, which gained 0.01 eV, and the defect's structures were given the same moves beforehand. The valence-band top and the gap of 1.89 eV are DD-RSH-CAM's by our DFT code for the crystal's own cell, whose atoms were relaxed likewise, but on a k-mesh and with its symmetry kept. That widened the gap by 0.01 eV. DD-RSH-CAM's share of exact exchange falls from 100% at short range to 9% at long range, which is the inverse of the crystal's electronic permittivity, and is half way between at 0.4 Å.", "At each structure's end our DFT code searched for a lower electronic state, with the net spin free. The atoms were held in that search, so it can miss a state that is lower only once they have moved. At a charge of +3 the state that counts is that search's, with opposed moments and no net spin, and lies 0.15 eV below the state with no net spin from which the search began, which is part of its gain on relaxing.", "With r²SCAN, VASP also relaxed the states that are stable or nearly so in a larger supercell, of 96 atoms whose images lie 13.9 Å apart, and corrected them likewise. That changed their energies by −0.07 eV at 0 and +0.01 eV at −1. In that cell they and the perfect crystal were last relaxed with four k-points in place of one, which by itself changed their energies by up to 0.07 eV, except that a state with a trapped or a widely spread carrier kept one, and takes that change from a state without it. DD-RSH-CAM wasn't run in that cell, and its energies at those charges are given the same changes. Any other charge takes the change of the nearest one that was repeated without a trapped carrier. Where its own hole is spread and not trapped, that state takes the change of the one without it.", "As the Fermi level rises through the gap, the defect's charge goes from 0 to −1. (0/−1) lies 0.26 eV above the valence-band top and 1.63 eV below the conduction-band bottom. No positive state was found to be stable in the gap (though the crossing (+1/0) lies only 0.18 eV inside the valence band).", "Counting from the valence-band top, the study from r²SCAN's energies, in HSE06's gap of 1.7 eV, has (0/−1) at 0.22 eV.", "At a charge of −1, it has 4 As at 2.72 Å, where Ga had 4 As at 2.46 Å. At a charge of 0, with one unpaired electron and 44% of the atoms' spin on one As, it has 4 As at 2.75 to 2.78 Å, where Ga had 4 As at 2.46 Å, and lies 0.4 Å off the site, and one As atom has moved 0.7 Å away from the defect's site.", "The defect's own relaxation in DD-RSH-CAM gained 0.17 eV at +3, 0.05 eV at +1, 0.01 eV at 0 and 0.01 eV at −1.", "At a charge of 0 the defect can capture an electron from the conduction-band bottom, which frees 1.63 eV. The atoms then move, by 5.2 amu^½ Å in mass-weighted distance, and give 0.19 eV to phonons. By the forces that set off that motion, the phonons' mean energy is 21 meV. Any error in DD-RSH-CAM's gap passes into these energies. This hybrid's light, as it's calculated here, wasn't checked against measurement. In r²SCAN a larger supercell with four k-points makes the relaxation energy 39% lower. If the defect's level is nearly degenerate, those four can hide a real Jahn–Teller distortion, and that cell's value may itself be too low. Neither cell's value is known to be right. This capture's own is the first cell's, so it and the distance, Huang–Rhys factor, barrier and emission that go with it can't be trusted. The zero-phonon line doesn't depend on it.", "The search can miss holes that are trapped on separate anions, and the hybrid was given a further start for them only where its notes say so, on one choice of atoms. So a state with several holes may lie lower than any here, by some tenths of an eV or more, which would move or add levels on the valence band's side."]}, "run_times": ["HSE06 single point, with a search for lower states, in our DFT code, 2 runs (48 atoms): 59 to 113 s each on 8 vCPUs (AMD EPYC).", "HSE06 relaxation, with a search for lower states, in our DFT code, 6 runs (48 atoms): 70 to 487 s each on 8 vCPUs (AMD EPYC, Intel Xeon).", "HSE06 band edges of the host in our DFT code (8 atoms): 5 s on 16 vCPUs (AMD EPYC).", "HSE06 relaxation of the host's own cell in our DFT code (8 atoms): 14 s on 8 vCPUs (AMD EPYC).", "HSE06 band edges of the host in our DFT code (8 atoms): 12 s on 8 vCPUs (AMD EPYC).", "DD-RSH-CAM single point, with a search for lower states, in our DFT code, 2 runs (48 atoms): 124 to 141 s each on 8 vCPUs (AMD EPYC, Intel Xeon).", "DD-RSH-CAM relaxation, with a search for lower states, in our DFT code, 6 runs (48 atoms): 105 to 855 s each on 8 vCPUs (AMD EPYC, Intel Xeon).", "DD-RSH-CAM band edges of the host in our DFT code (8 atoms): 8 s on 16 vCPUs (AMD EPYC).", "DD-RSH-CAM relaxation of the host's own cell in our DFT code (8 atoms): 29 s on 8 vCPUs (Intel Xeon).", "DD-RSH-CAM band edges of the host in our DFT code (8 atoms): 76 s on 8 vCPUs (Intel Xeon).", "HSE06 single point of a reference in our DFT code, 2 runs (1 to 4 atoms): 12 to 23 s each on 8 vCPUs (AMD EPYC).", "r²SCAN single point, with a search for lower states, in our DFT code, 3 runs (48 atoms): 27 to 45 s each on 8 vCPUs (AMD EPYC).", "r²SCAN single point of a reference in our DFT code, 2 runs (1 to 4 atoms): 4 to 5 s each on 8 vCPUs (AMD EPYC, Intel Xeon)."]}